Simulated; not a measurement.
{"material": "Ge/Si₀.₅Ge₀.₃₇₅Sn₀.₁₂₅ on Ge(001)", "family": "junctions of silicon, germanium and tin", "design": {"substrate": "Ge", "face": "001", "first": "Ge", "second": "Si0.5Ge0.375Sn0.125"}, "junction": "Ge/Si₀.₅Ge₀.₃₇₅Sn₀.₁₂₅ on Ge(001)", "substrate": "Ge", "face": "001", "method": "VASP. Each layer is strained to the substrate's lattice and relaxed in r²SCAN+rVV10. Its band edges are HSE06's, plus the shift that spin–orbit coupling gives the valence edge in r²SCAN. A superlattice of the two, relaxed in r²SCAN, lines them up. An alloy's conduction edge is the centre of its lowest unfolded valley. Its valence edge comes from the centre of its cell's three top levels, split again by the standard three-band formula, with its parents' calculated splitting under this strain and the cell's own strength of spin–orbit coupling.", "check_against_measurements": {"summary": "Against 19 measured junctions on (001), the barrier for holes missed by 0.10 eV on average, which passed narrowly. Most were measured by only one laboratory each, 17 have pure silicon as one side, and only three differ in tin, by up to 10%. The four barriers for electrons all join silicon to alloys with at most 35% germanium, so those in germanium-rich or tin alloys are unchecked, as are junctions of germanium with its tin alloys, the (110) face and the gaps.", "properties": {"barrier for holes": {"bar": "met", "least_change_taken_as_resolved": "0.2 eV"}, "barrier for electrons": {"bar": "missed, with only four measured junctions against the six needed, though those were 0.05 eV off on average", "least_change_taken_as_resolved": "0.2 eV"}}}, "limits": "The atoms are at rest and the interfaces abrupt. Each layer is taken as coherent and uniform, whether or not it could be grown so. This method's gaps are mostly too small, by up to about 0.3 eV in cubic III–V compounds, 0.5 in cubic II–VI ones and 0.9 in ZnO, so it can close a narrow gap that is really open. Against the centre of the top levels in cells of 256 atoms, in r²SCAN without spin–orbit coupling, an alloy's valence edge was mostly within 0.04 eV, but up to 0.12 too low in alloys of very unlike anions, whose highest, partly localised level lay up to 0.18 above it. The small cell also mixes the valleys, so the conduction edge can lie 0.3 eV above the cell's lowest level, and is then uncertain by about 0.1.", "definition": "A barrier is the step in energy that a carrier meets in passing from the first layer into the second, as the mean of the superlattice's two interfaces. For electrons it is the second layer's conduction edge less the first's, and for holes the first layer's valence edge less the second's.", "barriers_eV": {"HSE06": {"electrons": -0.156, "holes": 0.238}, "HSE06 with spin–orbit coupling": {"electrons": -0.156, "holes": 0.253}}, "alignment_as_calculated": "of type II, with electrons in the second layer and holes in the first, whose edges lie 0.56 eV apart, though its smaller barrier is near enough to zero for the method's error to change the type", "first_layer": {"material": "Ge", "cell": "four atoms", "unstrained_a_by_Vegards_law_A": 5.65, "mean_strain_in_plane_percent": 0.0, "strain_along_growth_axis_percent": 0.0, "mean_tensile_stress_in_plane_GPa": -0.0, "mean_bond_lengths_A": {"Ge–Ge": 2.447}, "band_gap_eV": {"HSE06": 0.812, "HSE06 with spin–orbit coupling": 0.716}, "HSE06_valleys_above_conduction_edge_eV": {"L": [-0.0, -0.0, 0.0, 0.0], "Γ": [0.09], "Δ": [0.24, 0.24, 0.24], "X": [0.44, 0.44, 0.44]}, "r2SCAN_splitting_of_top_two_valence_bands_eV": 0.0, "structure_before_relaxing": {"cell_A": [[3.995, 0.0, 0.0], [0.0, 3.995, 0.0], [0.0, 0.0, 5.65]], "symbols": ["Ge", "Ge", "Ge", "Ge"], "positions_A": [[0.0, 0.0, 0.706], [1.998, 0.0, 2.119], [1.998, 1.998, 3.531], [0.0, 1.998, 4.944]]}, "structure_after_relaxing": {"cell_A": [[3.995, 0.0, 0.0], [0.0, 3.995, 0.0], [0.0, 0.0, 5.65]], "symbols": ["Ge", "Ge", "Ge", "Ge"], "positions_A": [[0.0, 0.0, 0.706], [1.998, 0.0, 2.119], [1.998, 1.998, 3.531], [0.0, 1.998, 4.944]]}}, "second_layer": {"material": "Si0.5Ge0.375Sn0.125", "cell": "one special quasirandom structure of 32 atoms", "unstrained_a_by_Vegards_law_A": 5.651, "mean_strain_in_plane_percent": -0.02, "strain_along_growth_axis_percent": -0.22, "mean_tensile_stress_in_plane_GPa": 0.1, "mean_bond_lengths_A": {"Ge–Ge": 2.463, "Ge–Sn": 2.59, "Si–Ge": 2.409, "Si–Si": 2.379, "Si–Sn": 2.543, "Sn–Sn": 2.714}, "band_gap_eV": {"HSE06": 0.894, "HSE06 with spin–orbit coupling": 0.813}, "HSE06_valleys_above_conduction_edge_eV": {"Δ": [0.13, 0.11, 0.0], "X": [0.19, 0.17, 0.06], "L": [0.39, 0.36, 0.38, 0.37], "Γ": [1.08]}, "splitting_of_top_two_valence_bands_from_its_parents_under_this_strain_eV": 0.002, "small_cells_own_highest_level_above_the_valence_edge_eV": 0.036, "structure_before_relaxing": {"cell_A": [[7.99, 0.0, 0.0], [0.0, 7.99, 0.0], [0.0, 0.0, 11.304]], "symbols": ["Ge", "Sn", "Ge", "Si", "Si", "Si", "Ge", "Si", "Ge", "Ge", "Si", "Si", "Si", "Ge", "Ge", "Si", "Ge", "Si", "Si", "Ge", "Si", "Si", "Ge", "Ge", "Si", "Ge", "Sn", "Sn", "Si", "Si", "Si", "Sn"], "positions_A": [[0.0, 0.0, 0.706], [1.998, 0.0, 2.119], [1.998, 1.998, 3.532], [0.0, 1.998, 4.945], [0.0, 0.0, 6.358], [1.998, 0.0, 7.771], [1.998, 1.998, 9.184], [0.0, 1.998, 10.597], [0.0, 3.995, 0.706], [1.998, 3.995, 2.119], [1.998, 5.993, 3.532], [0.0, 5.993, 4.945], [0.0, 3.995, 6.358], [1.998, 3.995, 7.771], [1.998, 5.993, 9.184], [0.0, 5.993, 10.597], [3.995, 0.0, 0.706], [5.993, 0.0, 2.119], [5.993, 1.998, 3.532], [3.995, 1.998, 4.945], [3.995, 0.0, 6.358], [5.993, 0.0, 7.771], [5.993, 1.998, 9.184], [3.995, 1.998, 10.597], [3.995, 3.995, 0.706], [5.993, 3.995, 2.119], [5.993, 5.993, 3.532], [3.995, 5.993, 4.945], [3.995, 3.995, 6.358], [5.993, 3.995, 7.771], [5.993, 5.993, 9.184], [3.995, 5.993, 10.597]]}, "structure_after_relaxing": {"cell_A": [[7.99, 0.0, 0.0], [0.0, 7.99, 0.0], [0.0, 0.0, 11.277]], "symbols": ["Ge", "Sn", "Ge", "Si", "Si", "Si", "Ge", "Si", "Ge", "Ge", "Si", "Si", "Si", "Ge", "Ge", "Si", "Ge", "Si", "Si", "Ge", "Si", "Si", "Ge", "Ge", "Si", "Ge", "Sn", "Sn", "Si", "Si", "Si", "Sn"], "positions_A": [[-0.1, 0.028, 0.549], [1.946, -0.006, 2.146], [1.961, 2.076, 3.677], [-0.043, 2.008, 4.992], [0.014, 0.026, 6.341], [1.965, 0.051, 7.731], [1.953, 1.97, 9.166], [-0.006, 2.006, 10.507], [0.001, 3.968, 0.605], [1.966, 3.975, 2.133], [1.868, 5.885, 3.578], [0.071, 5.974, 5.058], [-0.034, 3.966, 6.338], [1.961, 3.946, 7.726], [1.893, 6.024, 9.071], [-0.053, 5.988, 10.489], [4.099, 0.111, 0.723], [6.049, 0.153, 2.06], [6.05, 1.975, 3.556], [4.057, 2.004, 5.001], [3.994, 0.101, 6.488], [6.035, 0.006, 7.734], [6.036, 2.021, 9.121], [3.993, 2.037, 10.54], [3.975, 3.896, 0.773], [6.004, 3.848, 2.052], [6.097, 6.02, 3.449], [3.911, 5.988, 5.058], [4.038, 3.897, 6.479], [6.038, 3.996, 7.73], [6.102, 5.98, 9.02], [4.045, 5.966, 10.544]]}}, "superlattice_before_relaxing": {"cell_A": [[7.99, 0.0, 0.0], [0.0, 7.99, 0.0], [0.0, 0.0, 33.866]], "symbols": ["Ge", "Ge", "Ge", "Ge", "Ge", "Ge", "Ge", "Ge", "Ge", "Ge", "Ge", "Ge", "Ge", "Ge", "Ge", "Ge", "Ge", "Ge", "Ge", "Ge", "Ge", "Ge", "Ge", "Ge", "Ge", "Ge", "Ge", "Ge", "Ge", "Ge", "Ge", "Ge", "Ge", "Ge", "Ge", "Ge", "Ge", "Ge", "Ge", "Ge", "Ge", "Ge", "Ge", "Ge", "Ge", "Ge", "Ge", "Ge", "Ge", "Sn", "Ge", "Si", "Si", "Si", "Ge", "Si", "Ge", "Ge", "Si", "Si", "Si", "Ge", "Ge", "Si", "Ge", "Si", "Si", "Ge", "Si", "Si", "Ge", "Ge", "Si", "Ge", "Sn", "Sn", "Si", "Si", "Si", "Sn", "Ge", "Sn", "Ge", "Si", "Ge", "Ge", "Si", "Si", "Ge", "Si", "Si", "Ge", "Si", "Ge", "Sn", "Sn"], "positions_A": [[7.99, 7.99, 0.706], [1.998, 7.99, 2.119], [1.998, 1.998, 3.531], [7.99, 1.998, 4.944], [7.99, 7.99, 6.356], [1.998, 7.99, 7.769], [1.998, 1.998, 9.181], [7.99, 1.998, 10.594], [7.99, 7.99, 12.006], [1.998, 7.99, 13.419], [1.998, 1.998, 14.831], [7.99, 1.998, 16.244], [7.99, 3.995, 0.706], [1.998, 3.995, 2.119], [1.998, 5.993, 3.531], [7.99, 5.993, 4.944], [7.99, 3.995, 6.356], [1.998, 3.995, 7.769], [1.998, 5.993, 9.181], [7.99, 5.993, 10.594], [7.99, 3.995, 12.006], [1.998, 3.995, 13.419], [1.998, 5.993, 14.831], [7.99, 5.993, 16.244], [3.995, 7.99, 0.706], [5.993, 7.99, 2.119], [5.993, 1.998, 3.531], [3.995, 1.998, 4.944], [3.995, 7.99, 6.356], [5.993, 7.99, 7.769], [5.993, 1.998, 9.181], [3.995, 1.998, 10.594], [3.995, 7.99, 12.006], [5.993, 7.99, 13.419], [5.993, 1.998, 14.831], [3.995, 1.998, 16.244], [3.995, 3.995, 0.706], [5.993, 3.995, 2.119], [5.993, 5.993, 3.531], [3.995, 5.993, 4.944], [3.995, 3.995, 6.356], [5.993, 3.995, 7.769], [5.993, 5.993, 9.181], [3.995, 5.993, 10.594], [3.995, 3.995, 12.006], [5.993, 3.995, 13.419], [5.993, 5.993, 14.831], [3.995, 5.993, 16.244], [7.89, 0.028, 17.499], [1.946, 7.985, 19.096], [1.961, 2.076, 20.627], [7.948, 2.008, 21.942], [0.014, 0.026, 23.291], [1.965, 0.051, 24.681], [1.953, 1.97, 26.116], [7.985, 2.006, 27.457], [0.001, 3.968, 17.555], [1.966, 3.975, 19.083], [1.868, 5.885, 20.528], [0.071, 5.974, 22.008], [7.956, 3.966, 23.288], [1.961, 3.946, 24.676], [1.893, 6.024, 26.021], [7.938, 5.988, 27.439], [4.099, 0.111, 17.673], [6.049, 0.153, 19.01], [6.05, 1.975, 20.506], [4.057, 2.004, 21.951], [3.994, 0.101, 23.438], [6.035, 0.006, 24.684], [6.036, 2.021, 26.071], [3.993, 2.037, 27.49], [3.975, 3.896, 17.723], [6.004, 3.848, 19.002], [6.097, 6.02, 20.399], [3.911, 5.988, 22.008], [4.038, 3.897, 23.429], [6.038, 3.996, 24.68], [6.102, 5.98, 25.97], [4.045, 5.966, 27.494], [7.89, 0.028, 28.776], [1.946, 7.985, 30.373], [1.961, 2.076, 31.904], [7.948, 2.008, 33.219], [0.001, 3.968, 28.832], [1.966, 3.975, 30.36], [1.868, 5.885, 31.805], [0.071, 5.974, 33.286], [4.099, 0.111, 28.95], [6.049, 0.153, 30.287], [6.05, 1.975, 31.783], [4.057, 2.004, 33.228], [3.975, 3.896, 29.0], [6.004, 3.848, 30.279], [6.097, 6.02, 31.676], [3.911, 5.988, 33.285]]}, "superlattice_after_relaxing": {"cell_A": [[7.99, 0.0, 0.0], [0.0, 7.99, 0.0], [0.0, 0.0, 33.866]], "symbols": ["Ge", "Ge", "Ge", "Ge", "Ge", "Ge", "Ge", "Ge", "Ge", "Ge", "Ge", "Ge", "Ge", "Ge", "Ge", "Ge", "Ge", "Ge", "Ge", "Ge", "Ge", "Ge", "Ge", "Ge", "Ge", "Ge", "Ge", "Ge", "Ge", "Ge", "Ge", "Ge", "Ge", "Ge", "Ge", "Ge", "Ge", "Ge", "Ge", "Ge", "Ge", "Ge", "Ge", "Ge", "Ge", "Ge", "Ge", "Ge", "Ge", "Sn", "Ge", "Si", "Si", "Si", "Ge", "Si", "Ge", "Ge", "Si", "Si", "Si", "Ge", "Ge", "Si", "Ge", "Si", "Si", "Ge", "Si", "Si", "Ge", "Ge", "Si", "Ge", "Sn", "Sn", "Si", "Si", "Si", "Sn", "Ge", "Sn", "Ge", "Si", "Ge", "Ge", "Si", "Si", "Ge", "Si", "Si", "Ge", "Si", "Ge", "Sn", "Sn"], "positions_A": [[8.016, 7.996, 0.665], [1.974, 8.036, 2.161], [1.965, 1.993, 3.619], [7.982, 1.99, 5.029], [7.991, 7.97, 6.397], [2.002, 7.985, 7.788], [1.995, 1.993, 9.193], [7.994, 1.993, 10.616], [7.984, 7.987, 12.04], [2.007, 7.975, 13.435], [2.013, 2.004, 14.799], [7.996, 2.024, 16.161], [7.979, 3.97, 0.717], [1.979, 3.937, 2.16], [1.999, 5.986, 3.519], [8.0, 5.992, 4.955], [7.988, 4.008, 6.392], [2.002, 3.998, 7.789], [1.998, 5.997, 9.198], [7.989, 6.002, 10.608], [7.997, 4.004, 12.01], [2.001, 4.019, 13.429], [2.003, 5.996, 14.886], [7.957, 5.982, 16.259], [3.985, 8.098, 0.791], [6.027, 7.997, 2.125], [6.03, 1.978, 3.58], [4.006, 1.988, 4.965], [3.996, 7.983, 6.374], [5.988, 7.982, 7.793], [5.992, 1.996, 9.201], [3.988, 1.996, 10.607], [3.994, 7.985, 12.016], [5.974, 7.991, 13.449], [5.966, 2.035, 14.816], [3.975, 2.049, 16.251], [4.019, 3.876, 0.825], [6.024, 3.975, 2.186], [6.0, 6.0, 3.548], [3.992, 5.993, 4.948], [4.0, 3.995, 6.368], [5.989, 4.002, 7.795], [5.989, 5.994, 9.205], [3.991, 5.998, 10.6], [3.982, 4.006, 11.998], [5.982, 4.001, 13.385], [5.979, 5.963, 14.828], [4.021, 5.956, 16.299], [7.897, 0.059, 17.569], [1.969, 7.983, 19.119], [1.988, 2.081, 20.632], [7.943, 2.01, 21.907], [0.012, 0.035, 23.273], [1.961, 0.053, 24.662], [1.953, 1.97, 26.093], [7.986, 2.004, 27.427], [0.008, 3.951, 17.645], [1.993, 3.991, 19.108], [1.871, 5.891, 20.549], [0.069, 5.978, 22.01], [7.953, 3.962, 23.268], [1.958, 3.946, 24.657], [1.89, 6.026, 25.995], [7.937, 5.989, 27.406], [4.082, 0.03, 17.628], [6.014, 0.151, 19.006], [6.013, 1.976, 20.499], [4.058, 2.005, 21.972], [3.995, 0.101, 23.44], [6.039, 0.008, 24.667], [6.038, 2.019, 26.048], [3.995, 2.034, 27.46], [3.971, 3.98, 17.695], [5.975, 3.86, 19.015], [6.097, 6.029, 20.406], [3.916, 5.992, 22.016], [4.041, 3.902, 23.43], [6.042, 3.995, 24.665], [6.106, 5.982, 25.943], [4.048, 5.969, 27.461], [7.891, 0.025, 28.74], [1.944, 7.976, 30.332], [1.952, 2.079, 31.842], [7.955, 2.014, 33.172], [0.001, 3.97, 28.786], [1.965, 3.973, 30.3], [1.87, 5.87, 31.75], [0.079, 5.955, 33.221], [4.104, 0.111, 28.922], [6.056, 0.149, 30.254], [6.061, 1.982, 31.734], [4.053, 2.009, 33.135], [3.979, 3.895, 28.956], [6.008, 3.849, 30.228], [6.097, 6.011, 31.633], [3.906, 5.97, 33.228]]}, "run_times": ["r²SCAN+rVV10 relaxation of a strained layer in VASP, 2 runs (4 to 32 atoms): 76 to 1,902 s each on 16 vCPUs (AMD EPYC, Intel Xeon).", "r²SCAN and HSE06 levels of a strained layer in VASP, 2 runs (4 to 32 atoms): 237 to 1,714 s each on 16 vCPUs (AMD EPYC, Intel Xeon).", "r²SCAN levels of a strained layer, without and with spin–orbit coupling, in VASP, 2 runs (4 to 32 atoms): 44 to 657 s each on 16 vCPUs (AMD EPYC).", "r²SCAN relaxation of the superlattice in VASP (96 atoms): 1,451 s on 60 vCPUs (AMD EPYC)."]}